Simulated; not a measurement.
{"material": "amorphous SiO₂/largely crystalline HfO₂ with an oxide layer of 75% Al and 25% Sn", "family": "dipole layers between amorphous silica and largely crystalline hafnia", "design": {"dopant": "Sn", "codopant": "Al", "share": 75}, "added_cations_1e14_per_cm2": {"Al": 5.44, "Sn": 1.81}, "method": "Learned potentials made this structure. NEP89 quenched the two films, and PET-MAD relaxed them, and then, with every mass set to 25 u, melted the middle of the stack at 5000 K, held it at 3200 K for 4.5 ps, cooled it to 1400 K in 9 ps and then to 100 K, and relaxed it. r²SCAN at 500 eV (PAW, Γ point, dipole correction) then relaxed it for up to 12 steps, towards 0.12 eV/Å. Atoms tagged 0 stayed where the potentials put them, and those tagged 2 moved as one body. The undoped stacks' and crystalline oxides' values were calculated beforehand in the DFT code, with the same PAW files. A threshold shift is the vacuum step of a blank, which is the same stack with a layer of HfO₂, less this stack's.", "check_against_measurements": "This method missed its check: for six elements, differences between mean shifts were 0.32 V off, where 0.25 was allowed and predicting no change gives 0.44. That supports a large change's direction, and not its size. The other quantities are unchecked. Measured with Al alone, in other stacks: +40 mV for each 10¹⁴/cm² (Suarez-Segovia et al., IEEE Electron Device Letters), and +0.12 V for 0.56 nm of its oxide (Zheng et al., IEEE Transactions on Electron Devices, 2022). No measured shift was compared for Sn.", "limits": "There is no silicon channel, gate metal or fixed charge, and the layer was put at the interface by hand. The potentials have no explicit long-range electrostatics. PET-MAD's energies favour large dipoles more than r²SCAN's do, so it probably exaggerates differences between layers. The slab's free faces can set its gap. The melt's height is fixed by an assumed volume for each oxide, which the added thickness mostly repeats.", "note": "This is one small glass. Its step scatters from glass to glass by 0.6 to 1.2 V, depending on the layer, so only the mean of many is a prediction. A state's shares are as the DFT code divides it among the atoms, and another division would give other shares.", "zero_of_the_shifts": "The blank only adds HfO₂ to HfO₂, which should shift nothing, yet its vacuum step lies 0.26 ± 0.05 V from that of the stack with no layer, for an unknown cause. So the zero of these shifts is unsure by about that much, and those from the blank were mostly more negative than the measured ones. This layer's mean shift is negative from the blank and positive from the stack with no layer, so the calculation doesn't show which way it moves a threshold.", "threshold_shift_of_all_cells_V": {"mean": -0.05, "standard_error": 0.076, "cells": 117, "mean_from_the_stack_with_no_layer": 0.253}, "r2SCAN": {"vacuum_step_hafnia_less_silica_eV": -1.028, "slab_gap_eV": 3.779, "highest_filled_state_shares": {"O": 0.95, "Si": 0.0, "Hf": 0.04, "Al": 0.0, "Sn": 0.01}, "lowest_empty_state_shares": {"O": 0.6, "Si": 0.01, "Hf": 0.1, "Al": 0.04, "Sn": 0.24}, "threshold_shift_V": -0.748, "largest_force_left_eV_per_angstrom": 0.112, "dopants": {"Al": {"effective_coordination_number": 3.91, "oxygen_bond_angstrom": 1.767, "share_of_its_oxygens_on_Si": 0.47, "share_of_its_oxygens_on_Hf": 0.58}, "Sn": {"effective_coordination_number": 4.51, "oxygen_bond_angstrom": 2.001, "share_of_its_oxygens_on_Si": 0.0, "share_of_its_oxygens_on_Hf": 0.89}}, "Si_O_Si_bridges": 42, "oxygens_on_one_Si": 12, "O_O_bonds": 0}, "structure_from_the_learned_potentials": {"cell_angstrom": [10.5, 10.5, 29.0], "elements": "O O Si O Si Si Si O O O O Si O O O O O O O Si O Si O Si O Si Si O O Si O Si O O O O O Si O O Si O Si Si O O Si O O O O Si Si O O O Si O Si O O O O O O O O Si O Si Si O O O O O Hf O O Hf Hf Hf O O Hf O O O O O Hf O O Hf Hf Hf Hf O O O O O Hf O Hf O O O Hf O O O O O O O Hf Hf Hf Hf Hf O Hf Hf O O O O O O Hf O O Hf O O O Hf O O Hf O O O Al Sn Sn O O O Al O O O O O Al O O O O Al Al O Al", "tags": "101011100100100101101010100100100100001110111010000001001110011101100010112121111111211222211212121111211221211222221111112121111111211112211111111111111111111111111", "positions_angstrom": [[3.468, 1.419, 9.959], [4.858, 1.587, 7.578], [5.05, 6.931, 9.43], [4.294, 5.002, 6.656], [1.278, 0.288, 16.51], [3.021, 2.387, 11.182], [2.49, 7.905, 13.487], [9.667, 4.363, 6.06], [8.791, 8.791, 8.204], [2.888, 1.318, 12.364], [9.619, 6.216, 7.724], [8.195, 3.984, 6.681], [4.6, 5.914, 10.628], [8.882, 0.385, 5.109], [7.023, 5.058, 6.325], [10.304, 3.49, 12.876], [2.601, 3.229, 5.844], [4.772, 0.853, 13.966], [7.518, 1.954, 10.304], [2.325, 1.642, 5.945], [10.434, 10.412, 15.743], [7.65, 1.052, 5.955], [2.964, 9.457, 13.412], [9.894, 7.629, 8.46], [4.851, 9.997, 11.678], [5.708, 5.776, 6.913], [1.197, 8.036, 6.184], [0.702, 5.465, 11.394], [0.794, 8.129, 7.782], [0.125, 5.529, 6.63], [5.829, 8.204, 10.017], [8.999, 10.402, 8.209], [2.305, 1.253, 7.548], [5.724, 4.938, 12.864], [0.942, 1.291, 5.202], [7.701, 0.554, 7.507], [5.988, 5.991, 8.5], [3.509, 1.893, 8.455], [9.186, 1.06, 12.234], [6.722, 4.311, 10.47], [5.354, 4.635, 11.296], [0.524, 9.231, 5.332], [6.111, 8.985, 11.413], [3.877, 0.111, 12.798], [2.43, 0.891, 15.593], [8.339, 3.732, 8.278], [0.268, 3.936, 11.348], [3.242, 3.494, 8.464], [4.696, 9.592, 7.021], [5.389, 7.23, 6.251], [7.774, 2.646, 5.902], [4.857, 0.524, 6.32], [4.173, 8.086, 6.929], [9.425, 3.731, 10.503], [3.883, 7.493, 8.422], [3.593, 0.827, 5.336], [7.966, 3.449, 9.845], [6.822, 6.68, 14.796], [0.021, 6.948, 11.571], [1.544, 5.079, 7.29], [6.196, 0.616, 5.421], [0.935, 1.236, 17.798], [4.302, 3.377, 11.473], [10.216, 7.497, 10.06], [0.556, 6.672, 5.563], [9.365, 0.333, 9.709], [1.586, 3.088, 10.944], [10.387, 0.167, 5.689], [2.803, 8.039, 6.068], [2.924, 4.26, 7.06], [8.354, 0.686, 10.922], [10.269, 0.291, 7.299], [5.027, 2.857, 20.432], [8.468, 0.954, 21.034], [6.087, 4.566, 22.067], [3.28, 1.251, 19.207], [1.812, 6.312, 23.044], [5.022, 6.307, 20.623], [2.563, 4.627, 19.554], [1.636, 6.456, 19.36], [6.28, 9.629, 17.766], [4.824, 2.504, 18.22], [4.296, 6.153, 16.221], [8.515, 7.936, 21.125], [9.497, 1.064, 22.822], [5.899, 0.925, 18.478], [6.335, 4.18, 15.553], [6.085, 1.066, 22.074], [8.283, 2.814, 23.169], [3.142, 8.064, 23.005], [6.975, 6.318, 21.449], [6.324, 7.902, 12.573], [1.902, 6.446, 17.315], [1.812, 9.81, 23.048], [4.102, 8.065, 21.17], [6.976, 2.815, 21.449], [1.743, 2.706, 19.212], [8.281, 6.308, 23.164], [8.205, 4.762, 17.109], [0.635, 8.189, 19.878], [4.497, 9.657, 16.496], [9.804, 9.967, 18.838], [9.499, 4.564, 22.809], [2.928, 3.191, 17.472], [0.302, 6.88, 15.792], [3.138, 1.062, 22.995], [0.061, 2.806, 22.106], [9.732, 2.792, 15.108], [6.976, 9.816, 21.452], [8.456, 4.711, 21.116], [2.598, 6.43, 21.22], [8.281, 9.81, 23.175], [0.06, 6.311, 22.108], [0.059, 9.81, 22.117], [6.085, 8.066, 22.076], [0.772, 4.559, 23.882], [4.013, 4.601, 21.156], [4.071, 1.034, 21.166], [5.36, 3.024, 14.274], [8.734, 4.657, 19.067], [6.298, 5.834, 17.001], [9.472, 5.652, 14.721], [9.498, 8.064, 22.818], [9.159, 8.021, 19.173], [3.14, 4.566, 22.994], [3.2, 7.946, 19.122], [1.234, 4.979, 15.331], [2.578, 9.828, 21.128], [5.51, 4.394, 18.075], [7.546, 6.368, 19.193], [3.523, 7.946, 17.114], [5.026, 9.802, 20.622], [0.772, 1.064, 23.891], [9.312, 1.451, 19.108], [5.549, 7.672, 17.676], [7.448, 2.346, 14.114], [0.678, 1.199, 20.2], [1.811, 2.811, 23.042], [0.771, 8.058, 23.889], [7.383, 9.256, 19.412], [1.364, 10.01, 19.343], [10.19, 6.05, 19.099], [10.304, 3.324, 18.941], [2.625, 2.781, 21.205], [5.527, 6.657, 13.534], [7.942, 3.009, 16.074], [2.985, 4.671, 16.177], [9.465, 8.137, 14.696], [7.395, 9.933, 11.212], [8.412, 1.638, 17.332], [4.125, 0.627, 15.63], [9.681, 7.874, 17.154], [9.115, 6.85, 12.335], [3.798, 6.973, 13.402], [1.934, 7.768, 15.038], [3.625, 3.784, 14.537], [9.101, 2.168, 13.511], [5.093, 2.016, 16.168], [1.889, 9.454, 17.358], [1.242, 7.686, 12.431], [7.558, 9.629, 16.355], [8.418, 6.929, 13.952], [10.451, 4.244, 14.471], [7.736, 2.887, 19.573], [9.187, 9.258, 16.019]]}, "structure_after_r2SCAN": {"cell_angstrom": [10.5, 10.5, 29.0], "elements": "O O Si O Si Si Si O O O O Si O O O O O O O Si O Si O Si O Si Si O O Si O Si O O O O O Si O O Si O Si Si O O Si O O O O Si Si O O O Si O Si O O O O O O O O Si O Si Si O O O O O Hf O O Hf Hf Hf O O Hf O O O O O Hf O O Hf Hf Hf Hf O O O O O Hf O Hf O O O Hf O O O O O O O Hf Hf Hf Hf Hf O Hf Hf O O O O O O Hf O O Hf O O O Hf O O Hf O O O Al Sn Sn O O O Al O O O O O Al O O O O Al Al O Al", "tags": "101011100100100101101010100100100100001110111010000001001110011101100010112121111111211222211212121111211221211222221111112121111111211112211111111111111111111111111", "positions_angstrom": [[3.446, 1.444, 9.965], [4.858, 1.587, 7.578], [5.042, 6.933, 9.432], [4.294, 5.002, 6.656], [1.178, 0.431, 16.532], [3.005, 2.428, 11.179], [2.417, 7.982, 13.492], [9.667, 4.363, 6.06], [8.791, 8.791, 8.204], [2.838, 1.369, 12.362], [9.619, 6.216, 7.724], [8.195, 3.984, 6.681], [4.57, 5.911, 10.609], [8.882, 0.385, 5.109], [7.023, 5.058, 6.325], [10.268, 3.521, 12.912], [2.601, 3.229, 5.844], [4.687, 0.942, 14.002], [7.487, 1.985, 10.288], [2.325, 1.642, 5.945], [10.338, 10.536, 15.762], [7.65, 1.052, 5.955], [2.883, 9.539, 13.454], [9.894, 7.629, 8.46], [4.794, 10.024, 11.733], [5.708, 5.776, 6.913], [1.197, 8.036, 6.184], [0.627, 5.51, 11.46], [0.794, 8.129, 7.782], [0.125, 5.529, 6.63], [5.774, 8.221, 10.043], [8.999, 10.402, 8.209], [2.305, 1.253, 7.548], [5.666, 5.013, 12.873], [0.942, 1.291, 5.202], [7.701, 0.554, 7.507], [5.988, 5.991, 8.5], [3.509, 1.893, 8.455], [9.095, 1.11, 12.266], [6.732, 4.35, 10.505], [5.342, 4.663, 11.308], [0.524, 9.231, 5.332], [6.054, 9.024, 11.429], [3.821, 0.173, 12.836], [2.324, 1.029, 15.6], [8.339, 3.732, 8.278], [0.24, 3.971, 11.389], [3.242, 3.494, 8.464], [4.696, 9.592, 7.021], [5.389, 7.23, 6.251], [7.774, 2.646, 5.902], [4.857, 0.524, 6.32], [4.173, 8.086, 6.929], [9.418, 3.736, 10.517], [3.883, 7.493, 8.422], [3.593, 0.827, 5.336], [7.958, 3.475, 9.852], [6.747, 6.775, 14.819], [-0.03, 7.008, 11.589], [1.544, 5.079, 7.29], [6.196, 0.616, 5.421], [0.839, 1.392, 17.812], [4.309, 3.388, 11.483], [10.199, 7.506, 10.055], [0.556, 6.672, 5.563], [9.326, 0.341, 9.721], [1.581, 3.164, 10.961], [10.387, 0.167, 5.689], [2.803, 8.039, 6.068], [2.924, 4.26, 7.06], [8.308, 0.719, 10.928], [10.269, 0.291, 7.299], [4.913, 3.033, 20.456], [8.349, 1.126, 21.06], [5.969, 4.747, 22.094], [3.162, 1.417, 19.244], [1.694, 6.493, 23.07], [4.909, 6.484, 20.655], [2.436, 4.796, 19.578], [1.53, 6.633, 19.395], [6.184, 9.78, 17.791], [4.719, 2.65, 18.257], [4.2, 6.301, 16.254], [8.401, 8.111, 21.15], [9.379, 1.245, 22.848], [5.784, 1.069, 18.507], [6.224, 4.309, 15.576], [5.967, 1.247, 22.101], [8.165, 2.994, 23.195], [3.023, 8.245, 23.032], [6.857, 6.499, 21.475], [6.297, 7.946, 12.588], [1.806, 6.614, 17.347], [1.694, 9.991, 23.074], [3.99, 8.244, 21.204], [6.857, 2.996, 21.476], [1.621, 2.882, 19.23], [8.163, 6.489, 23.191], [8.102, 4.905, 17.132], [0.532, 8.366, 19.918], [4.391, 9.806, 16.534], [9.705, 10.136, 18.856], [9.381, 4.745, 22.835], [2.832, 3.347, 17.504], [0.199, 6.971, 15.825], [3.019, 1.243, 23.021], [-0.058, 2.987, 22.132], [9.618, 2.879, 15.133], [6.857, 9.997, 21.479], [8.338, 4.888, 21.141], [2.49, 6.598, 21.253], [8.162, 9.991, 23.201], [-0.059, 6.492, 22.135], [-0.059, 9.991, 22.143], [5.966, 8.247, 22.102], [0.654, 4.74, 23.908], [3.892, 4.781, 21.185], [3.954, 1.211, 21.202], [5.265, 3.131, 14.312], [8.634, 4.831, 19.097], [6.196, 5.98, 17.032], [9.393, 5.732, 14.706], [9.379, 8.245, 22.844], [9.07, 8.2, 19.205], [3.021, 4.747, 23.02], [3.102, 8.111, 19.162], [1.105, 5.044, 15.445], [2.464, 10.01, 21.159], [5.402, 4.543, 18.092], [7.435, 6.534, 19.207], [3.435, 8.096, 17.169], [4.911, 9.98, 20.654], [0.654, 1.245, 23.917], [9.186, 1.613, 19.132], [5.448, 7.823, 17.71], [7.345, 2.476, 14.107], [0.552, 1.374, 20.216], [1.693, 2.992, 23.068], [0.653, 8.239, 23.915], [7.281, 9.437, 19.444], [1.261, 10.19, 19.372], [10.089, 6.213, 19.14], [10.184, 3.481, 18.942], [2.507, 2.959, 21.236], [5.462, 6.727, 13.553], [7.838, 3.161, 16.086], [2.905, 4.812, 16.203], [9.368, 8.221, 14.739], [7.322, 9.984, 11.195], [8.284, 1.796, 17.356], [4.015, 0.764, 15.66], [9.616, 8.013, 17.195], [9.061, 6.966, 12.347], [3.741, 7.071, 13.412], [1.813, 7.824, 15.017], [3.547, 3.958, 14.551], [9.003, 2.237, 13.536], [4.972, 2.157, 16.192], [1.794, 9.608, 17.389], [1.205, 7.763, 12.402], [7.488, 9.743, 16.41], [8.339, 7.023, 13.958], [10.37, 4.315, 14.504], [7.62, 3.065, 19.604], [9.109, 9.368, 16.048]]}, "run_times": ["melt and quench of 2 cells with the learned potential PET-MAD, 64 runs (165 atoms): 2,051 to 6,573 s each on 4 vCPUs (AMD EPYC, Intel Xeon).", "r²SCAN relaxation, 127 runs (165 atoms): 98 to 1,062 s each on 16 vCPUs (AMD EPYC, Intel Xeon).", "HSE06 single point, 3 runs (165 atoms): 389 to 684 s each on 16 vCPUs (AMD EPYC)."]}